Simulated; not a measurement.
{"formula": "Si(PO4)(OH)", "space_group": "C2/c", "property": "elastic stiffness", "method": {"name": "r²SCAN, from the stresses under small strains with the atoms relaxed, at 0 K", "program": "dft", "known_error": "In our tests of r²SCAN on semiconductors and insulators without moments, the bulk modulus was typically 6% from the measured one (167 crystals), and the shear modulus 4%, mostly too high (57)."}, "notes": ["The remaining notes are on the crystal's structure and ground state.", "The gap in r²SCAN is typically 20 to 30% too narrow, by our tests."], "caution": "Some of these results are doubtful; see the notes after them.", "values": {"bulk_modulus_GPa": null, "shear_modulus_GPa": null, "young_modulus_GPa": null, "poisson_ratio": null, "elastically_stable": null, "elastic_constants_GPa": null, "density_g_per_cm3": 3.3}, "structure": {"cell": {"a": 6.854, "b": 6.91, "c": 6.86, "beta": 119.65}, "sites": [["H", "4e", 0, 0.5248, 0.25], ["Si", "4c", 0.25, 0.25, 0], ["P", "4e", 0, 0.12, 0.25], ["O", "4e", 0, 0.6655, 0.25], ["O", "8f", 0.1022, 0.2566, 0.1504], ["O", "8f", 0.1793, 0.0089, 0.9317]], "relaxed_in": "r²SCAN", "starting_structure": "a calculated one from the Materials Project"}, "ground_state": {"method": "r²SCAN", "program": "dft", "energy_above_hull_meV_per_atom": 16, "magnetic_order": "none"}, "notes_on_the_results": {"notes": ["A strain of about 1% moves atoms by up to 0.17 Å, too far for the stresses to be taken as linear in it, so there are no reliable elastic constants. The crystal is very soft along that motion, or unstable. Atoms of the site H move furthest, one of them roughly along [10−1], under the strain ε₂ = −1%, ε₄ = +1.5% (x along a and y in the plane of a and b).", "A linear fit to the stresses all the same gives, in GPa, C₁₁ = 356, C₁₂ = 84.3, C₁₃ = 112, C₂₂ = 159, C₂₃ = 40.1, C₃₃ = 284, C₄₄ = 65.4, C₅₅ = 128, C₆₆ = 105, C₁₅ = −41.2, C₂₅ = 7.5, C₃₅ = 13.8, C₄₆ = −7.6 (atoms relaxed under strains of about 1%, x along a and y in the plane of a and b). Hill's mean of those gives a bulk modulus of 129 GPa and a shear modulus of 91.5 GPa. These numbers may be far off, and don't count as results.", "The remaining notes are on the crystal's structure and ground state.", "The crystal's relaxation began in space group P2_1/c with 32 atoms in the primitive cell, and ended within 0.03 Å of the higher symmetry of space group C2/c."]}, "run_times": {"this_property": ["r²SCAN relaxation in a fixed cell for the elastic constants, 8 runs (16 atoms, 144 k-points): from 9 s (5 steps) to 20 s (9 steps) on 16 vCPUs (AMD EPYC), summing to 1.8 min."]}}